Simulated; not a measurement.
{"formula": "Sc2Pt4GaGe", "space_group": "Amm2", "property": "relaxed structure and formation energy", "method": {"name": "r²SCAN", "program": "our DFT code", "known_error": "On alloys and other crystals with few anions or none in our tests, it missed measured formation enthalpies by 0.05 eV per atom and volumes by 1.5% on average. Its competing phases and elements may have used one too. Put on one zero, their energies agreed within 0.13 meV per atom in nine of ten, but about one magnetic run in fifty ended in another state."}, "notes": ["A learned potential took the relaxation's first steps, and DFT finished it. No distortion of lower symmetry was looked for, except any that an order of spins or orbitals brings, so the crystal may be unstable against one.", "The values with spin–orbit coupling rest on a further run, with no atom moved. All the others leave it out. In our tests on six compounds, our DFT code and VASP differed by 0.01 eV per atom on average in the coupling's effect on the formation energy.", "The hull is built from a list of measured and predicted phases of these elements, in the same method. Most of those were relaxed by a learned potential and then loosely by DFT, which in a few left the potential's cell as it was.", "In our tests the cohesive energies of 22 transition metals missed by 0.4 eV per atom on average, and a compound carries its elements' errors in proportion.", "The states at the Fermi level are averaged over about 0.1 eV.", "A label such as Sc1 counts that element's sites, in the structure's order.", "Our list of phases has no other structure of this formula, so none was compared."], "structure": {"cell": {"a": 7.178, "b": 3.531, "c": 10.458}, "sites": [["Sc", "2a", 0, 0, 0], ["Sc", "2b", 0.5, 0, 0.0726], ["Pt", "4c", 0.2022, 0, 0.6658], ["Pt", "4c", 0.2994, 0, 0.4075], ["Ga", "2a", 0, 0, 0.2788], ["Ge", "2b", 0.5, 0, 0.7942]], "relaxed_in": "r²SCAN", "before_relaxation": {"source": "a calculated one from the Open Quantum Materials Database", "space_group": "Amm2", "cell": {"a": 7.242, "b": 3.546, "c": 10.525}, "sites": [["Sc", "2a", 0, 0, 0], ["Sc", "2b", 0.5, 0, 0.0746], ["Pt", "4c", 0.2028, 0, 0.6659], ["Pt", "4c", 0.2989, 0, 0.4091], ["Ga", "2a", 0, 0, 0.2789], ["Ge", "2b", 0.5, 0, 0.7959]]}}, "values": {"formation_energy_eV_per_atom": -1.081, "energy_above_hull_meV_per_atom": 5, "cohesive_energy_eV_per_atom": 5.77, "band_gap_eV": 0.0, "states_at_fermi_level_per_eV_per_atom": 0.28, "unenhanced_sommerfeld_coefficient_mJ_per_K2_per_mol_of_atoms": 0.66, "density_g_per_cm3": 12.69, "volume_Å3_per_atom": 16.57, "magnetic_order": "none", "formation_energy_with_spin_orbit_eV_per_atom": -1.052, "band_gap_with_spin_orbit_eV": 0.0, "states_at_fermi_level_with_spin_orbit_per_eV_per_atom": 0.28, "dimensions_of_bonding": 3, "is_polar": true, "nearest_neighbours_Å": {"Pt–Ge": 2.52, "Pt–Ga": 2.54, "Sc–Pt": 2.86}, "neighbours": {"Sc1": "8 Pt (4 at 2.87 and 4 at 2.94 Å), 3 Ga (2 at 2.91 and 1 at 2.92 Å) and 4 Sc (2 at 3.53 and 2 at 3.67 Å)", "Sc2": "8 Pt (4 at 2.86 and 4 at 2.94 Å), 3 Ge at 2.91 Å and 4 Sc (2 at 3.53 and 2 at 3.67 Å)", "Pt1": "1 Ge at 2.52 Å, 2 Ga at 2.57 Å, 4 Pt (1 at 2.79, 1 at 2.90 and 2 at 3.16 Å) and 4 Sc (2 at 2.87 and 2 at 2.94 Å)", "Pt2": "1 Ga at 2.54 Å, 2 Ge at 2.57 Å, 4 Pt (1 at 2.79, 1 at 2.88 and 2 at 3.16 Å) and 4 Sc (2 at 2.86 and 2 at 2.94 Å)", "Ga": "6 Pt (2 at 2.54 and 4 at 2.57 Å) and 3 Sc (2 at 2.91 and 1 at 2.92 Å)", "Ge": "6 Pt (2 at 2.52 and 4 at 2.57 Å) and 3 Sc at 2.91 Å"}, "shortest_distances_of_other_pairs_Å": {"Ga–Ga": 3.53, "Ge–Ge": 3.53}, "lowest_mixture_of_other_formulas": [{"formula": "ScPt3Ga2", "space_group": "P6_3/mmc", "share_of_atoms": 0.375, "formation_energy_eV_per_atom": -1.0, "structure_is_by_analogy": true}, {"formula": "ScPtGe", "space_group": "Pnma", "share_of_atoms": 0.375, "formation_energy_eV_per_atom": -1.149, "structure_is_from": "the Materials Project"}, {"formula": "ScPt3", "space_group": "Pm-3m", "share_of_atoms": 0.25, "formation_energy_eV_per_atom": -1.119, "structure_is_from": "the Materials Project"}], "energy_above_that_mixture_meV_per_atom": 5}, "notes_on_the_results": {"notes": ["The formation energy is relative to hcp Sc (ferromagnetic in r²SCAN, unlike the real metal; the moments lower it by about 40 meV per atom), fcc Pt, α-Ga and diamond Ge.", "The relaxed crystal is itself among the listed phases, one from OQMD.", "No lower state came from starting with parallel spins."]}, "run_times": {"relaxation_and_ground_state": ["The learned potential PET-MAD, first guess at the structure, which DFT may not use (8 atoms): 11 s on 4 vCPUs (AMD EPYC).", "Our DFT code, r²SCAN single point, 5 runs (8 atoms): from 15 s (240 k-points, light settings) to 57 s (750 k-points) on 4 vCPUs (AMD EPYC), summing to 2.4 min.", "Our DFT code, r²SCAN relaxation (8 atoms, 288 k-points, 6 steps): 16 s on 16 vCPUs (AMD EPYC).", "Our DFT code, r²SCAN single point with band energies (8 atoms, 324 k-points, bands at 301 k-points): 13 s on 16 vCPUs (AMD EPYC).", "Our DFT code, r²SCAN single point with density of states (8 atoms, 144 k-points, 1,152-point k-mesh for the density of states): 33 s on 4 vCPUs (AMD EPYC).", "Our DFT code, r²SCAN+SOC single point with density of states (8 atoms, 144 k-points, 1,152-point k-mesh for the density of states): 41 s on 16 vCPUs (AMD EPYC).", "Together these used 31 vCPU-minutes."]}}